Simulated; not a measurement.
{"material": "amorphous Si₀.₈Ta₀.₂O₂.₁ on GaSb", "family": "amorphous insulators on silicon, germanium and other cubic channels", "design": {"channel": "GaSb", "host": "Si", "guest": "Ta", "share": 0.2, "nitrogen": 0}, "what": "one periodic stack of amorphous Si₀.₈Ta₀.₂O₂.₁ and GaSb(001), with two interfaces", "formula": "Ga48Ta10O117Sb40Si40", "method": "A stack is periodic, with two abrupt interfaces on GaSb(001), and has no native oxide, interlayer, hydrogen or fixed charge. Both of the channel's faces end in Ga. The insulator has just enough extra anions to take the electrons of the faces' cut bonds. The insulator was melted and quenched between the faces by the learned potential PET-MAD, with every mass set to 25 u, under restraints that keep the channel whole, its back bonds free of anions, the anions apart and the film unpolarised. Then r²SCAN relaxed it for up to about eight steps at one k-point, with the channel's inner planes held, and lined up the two sides by the potentials at their atoms. The insulator's edges are medians over 6 cells of the glass alone, which PET-MAD quenched and r²SCAN relaxed. They are from PBE0 with 1/ε∞ of exact exchange, in one snapshot of PET-MAD's zero-point and 300 K vibrations. The channel's edges are HSE06's at r²SCAN's lattice, with the valence edge raised as spin–orbit coupling raises r²SCAN's. The code is our DFT code, but for the channel's lattice and spin–orbit shift and the glass's ε∞, which are VASP's.", "check_against_measurements": {"summary": "This method failed its check, against internal photoemission from one group on 12 channels and photoemission from seven groups on silicon. Between channels, a change in the insulator's conduction edge over the channel's valence edge was 0.68 eV off (root mean square), where 0.5 was allowed and predicting no change gives 0.70. A change of insulator was 0.69 eV off for electrons, against 0.64, and 0.87 for holes, against 0.92. Without silica, both were about twice as far off as predicting no change. Against internal photoemission, the conduction edges of insulators other than silica lay 0.5 eV too low on silicon, on average, and 0.5 eV too high on germanium. Barriers for holes were 0.7 eV too high on average, and Al₂O₃'s and HfO₂'s on silicon 0.9 to 2.3 eV too high. Nine of the alloy channels weren't compared, SiGe among them. The channel's gap, which the barrier for electrons subtracts, is unchecked, as are the density, the permittivity and the bonds.", "properties": {}}, "caveats": ["The potential feels no long-range field, and it sets where the ions near the interface end up, and so the interface's dipole. Melting eight pairs again in r²SCAN moved their mean barriers by up to 0.7 eV, and the standard errors leave that out.", "A stack has a gap if r²SCAN gives it over 0.3 eV at its one k-point. The others are averaged in, and the mean is unsound if they are the majority.", "By our own rule, a cell is partly crystallised if its cations' strongest Bragg peak is over half a perfect crystal's. Glassy ones have 0.15 to 0.4 of it, and some lie between.", "The hybrid's gaps of these glasses can miss those of real films by about 2 eV either way. Silica's is 9.9 eV against a measured 8.9 (Afanas'ev and Stesmans, 2000)."], "this_stack": {"electron_barrier_ev": 2.869, "hole_barrier_ev": 4.86, "r2scan_gap_at_one_k_point_ev": 1.116}, "mean_of_all_stacks": {"electron_barrier_ev": 2.719, "hole_barrier_ev": 5.01, "percent_with_a_gap": 90.0}, "partly_crystallised": false, "strongest_bragg_peak_of_the_cations": 0.186, "mean_atom_of_the_channel_faces": {"bonds_to_insulator_anions": 2.0, "bonds_to_insulator_cations": 0.062, "bonds_along_the_face": 0.0, "share_with_under_four_bonds": 0.125}, "largest_force_left_ev_angstrom": 0.107, "quench_ps": 13.8, "structure_from_learned_potential": {"lattice_angstrom": [[12.272, 0.0, 0.0], [0.0, 12.272, 0.0], [0.0, 0.0, 32.542]], "sites_fractional": [["Ga", 0.9878, 0.9939, 0.4729], ["Ga", 0.2858, 0.2753, 0.4539], ["Ga", 0.0487, 0.5675, 0.4671], ["Ga", 0.2435, 0.7482, 0.4632], ["Ga", 0.5351, 0.0109, 0.4656], ["Ga", 0.7244, 0.2308, 0.4749], ["Ga", 0.483, 0.4865, 0.4725], ["Ga", 0.8222, 0.7798, 0.4947], ["Sb", 0.1214, 0.3852, 0.4246], ["Sb", 0.3896, 0.1174, 0.4199], ["Sb", 0.124, 0.8871, 0.4224], ["Sb", 0.3819, 0.6255, 0.4224], ["Sb", 0.6266, 0.3773, 0.4267], ["Sb", 0.8675, 0.1255, 0.4265], ["Sb", 0.6468, 0.8611, 0.4276], ["Sb", 0.8776, 0.6456, 0.426], ["Ga", 0.9967, 0.249, 0.379], ["Ga", 0.2504, 0.0003, 0.3754], ["Ga", 0.0037, 0.7556, 0.3764], ["Ga", 0.253, 0.5026, 0.3766], ["Ga", 0.5073, 0.2568, 0.3759], ["Ga", 0.7471, 0.9981, 0.378], ["Ga", 0.5084, 0.7567, 0.3782], ["Ga", 0.7573, 0.5063, 0.3796], ["Sb", 0.125, 0.125, 0.33], ["Sb", 0.375, 0.375, 0.33], ["Sb", 0.125, 0.625, 0.33], ["Sb", 0.375, 0.875, 0.33], ["Sb", 0.625, 0.125, 0.33], ["Sb", 0.875, 0.375, 0.33], ["Sb", 0.625, 0.625, 0.33], ["Sb", 0.875, 0.875, 0.33], ["Ga", 0.0, 0.0, 0.2828], ["Ga", 0.25, 0.25, 0.2828], ["Ga", 0.0, 0.5, 0.2828], ["Ga", 0.25, 0.75, 0.2828], ["Ga", 0.5, 0.0, 0.2828], ["Ga", 0.75, 0.25, 0.2828], ["Ga", 0.5, 0.5, 0.2828], ["Ga", 0.75, 0.75, 0.2828], ["Sb", 0.125, 0.375, 0.2357], ["Sb", 0.375, 0.125, 0.2357], ["Sb", 0.125, 0.875, 0.2357], ["Sb", 0.375, 0.625, 0.2357], ["Sb", 0.625, 0.375, 0.2357], ["Sb", 0.875, 0.125, 0.2357], ["Sb", 0.625, 0.875, 0.2357], ["Sb", 0.875, 0.625, 0.2357], ["Ga", 0.0, 0.25, 0.1886], ["Ga", 0.25, 0.0, 0.1886], ["Ga", 0.0, 0.75, 0.1886], ["Ga", 0.25, 0.5, 0.1886], ["Ga", 0.5, 0.25, 0.1886], ["Ga", 0.75, 0.0, 0.1886], ["Ga", 0.5, 0.75, 0.1886], ["Ga", 0.75, 0.5, 0.1886], ["Sb", 0.125, 0.125, 0.1414], ["Sb", 0.375, 0.375, 0.1414], ["Sb", 0.125, 0.625, 0.1414], ["Sb", 0.375, 0.875, 0.1414], ["Sb", 0.625, 0.125, 0.1414], ["Sb", 0.875, 0.375, 0.1414], ["Sb", 0.625, 0.625, 0.1414], ["Sb", 0.875, 0.875, 0.1414], ["Ga", 0.0068, 0.9927, 0.0944], ["Ga", 0.252, 0.2493, 0.0926], ["Ga", 0.9992, 0.4988, 0.0923], ["Ga", 0.2384, 0.7551, 0.0906], ["Ga", 0.5039, 0.9968, 0.098], ["Ga", 0.7421, 0.2635, 0.0937], ["Ga", 0.4993, 0.4948, 0.0915], ["Ga", 0.7485, 0.7494, 0.0963], ["Sb", 0.1207, 0.3648, 0.0431], ["Sb", 0.396, 0.1234, 0.0504], ["Sb", 0.1277, 0.8892, 0.0405], ["Sb", 0.3681, 0.6201, 0.0454], ["Sb", 0.6277, 0.3843, 0.0387], ["Sb", 0.8802, 0.1351, 0.0558], ["Sb", 0.6239, 0.8772, 0.0501], ["Sb", 0.8652, 0.6294, 0.0482], ["Ga", 0.9902, 0.2324, 0.9975], ["Ga", 0.3237, 0.9911, 0.9934], ["Ga", 0.9467, 0.8034, 0.0073], ["Ga", 0.2364, 0.4995, 0.9982], ["Ga", 0.5403, 0.2118, 0.9985], ["Ga", 0.7524, 0.0185, 0.0117], ["Ga", 0.4733, 0.7748, 0.0051], ["Ga", 0.7176, 0.5563, 0.9929], ["Ta", 0.679, 0.9709, 0.6276], ["O", 0.8108, 0.1508, 0.7026], ["Si", 0.0907, 0.4085, 0.5476], ["Si", 0.2472, 0.1046, 0.7137], ["O", 0.7913, 0.0455, 0.9207], ["Si", 0.0799, 0.4364, 0.8516], ["O", 0.4, 0.1784, 0.8652], ["O", 0.576, 0.112, 0.7057], ["O", 0.4698, 0.7071, 0.7682], ["O", 0.8535, 0.2641, 0.9055], ["O", 0.5398, 0.6864, 0.6764], ["Si", 0.4004, 0.6426, 0.804], ["Si", 0.7583, 0.3592, 0.5651], ["Ta", 0.7283, 0.5757, 0.8717], ["O", 0.0874, 0.5673, 0.8453], ["O", 0.9944, 0.4059, 0.8859], ["O", 0.7102, 0.9664, 0.6868], ["O", 0.0807, 0.9072, 0.7759], ["O", 0.5172, 0.3482, 0.8468], ["O", 0.4534, 0.3245, 0.7229], ["O", 0.2447, 0.8351, 0.7317], ["O", 0.6937, 0.829, 0.6068], ["Si", 0.7459, 0.4019, 0.7337], ["O", 0.7989, 0.0661, 0.6237], ["Si", 0.7544, 0.2781, 0.8737], ["O", 0.4562, 0.49, 0.677], ["Si", 0.8329, 0.9256, 0.9353], ["O", 0.1634, 0.6277, 0.6114], ["O", 0.3444, 0.1847, 0.6084], ["O", 0.2181, 0.4216, 0.5359], ["O", 0.8855, 0.8023, 0.7637], ["Si", 0.9805, 0.8751, 0.7442], ["O", 0.1264, 0.094, 0.6932], ["O", 0.295, 0.7849, 0.5813], ["O", 0.7929, 0.2782, 0.6027], ["O", 0.0655, 0.7055, 0.9226], ["O", 0.3866, 0.4706, 0.893], ["O", 0.2459, 0.0387, 0.7568], ["O", 0.2939, 0.217, 0.5316], ["O", 0.7199, 0.862, 0.945], ["O", 0.3918, 0.0074, 0.9375], ["O", 0.8937, 0.6196, 0.7209], ["Ta", 0.1794, 0.5565, 0.7483], ["O", 0.8591, 0.6472, 0.5179], ["O", 0.759, 0.2917, 0.5232], ["Ta", 0.3414, 0.1675, 0.9186], ["Si", 0.4512, 0.2622, 0.6009], ["Si", 0.3395, 0.317, 0.7472], ["O", 0.5844, 0.5263, 0.8832], ["Si", 0.5713, 0.0916, 0.5423], ["O", 0.5077, 0.5645, 0.6051], ["O", 0.1564, 0.6492, 0.4872], ["O", 0.353, 0.6606, 0.644], ["Si", 0.6712, 0.1008, 0.9248], ["O", 0.6474, 0.3963, 0.695], ["Si", 0.9509, 0.6387, 0.9334], ["O", 0.0334, 0.7753, 0.842], ["O", 0.1006, 0.9531, 0.9329], ["O", 0.874, 0.9385, 0.9841], ["O", 0.5259, 0.1957, 0.5674], ["O", 0.8909, 0.7256, 0.9627], ["O", 0.7107, 0.083, 0.766], ["O", 0.8999, 0.3382, 0.9783], ["O", 0.4286, 0.9068, 0.869], ["O", 0.5529, 0.1746, 0.8051], ["O", 0.7007, 0.8215, 0.523], ["O", 0.4951, 0.9095, 0.715], ["O", 0.6573, 0.2138, 0.8998], ["O", 0.518, 0.8226, 0.9375], ["O", 0.9303, 0.1398, 0.569], ["Ta", 0.7999, 0.6569, 0.7668], ["Si", 0.0244, 0.659, 0.819], ["O", 0.9205, 0.885, 0.4985], ["O", 0.4827, 0.0027, 0.5222], ["O", 0.8463, 0.4172, 0.6963], ["Si", 0.0539, 0.5574, 0.6159], ["Si", 0.4817, 0.9363, 0.9129], ["O", 0.8445, 0.4583, 0.5625], ["O", 0.0369, 0.4598, 0.7343], ["O", 0.96, 0.1883, 0.6477], ["O", 0.0328, 0.1531, 0.9538], ["Si", 0.6776, 0.1974, 0.7896], ["O", 0.6565, 0.112, 0.9762], ["Si", 0.6453, 0.7739, 0.5634], ["Si", 0.2708, 0.133, 0.5718], ["O", 0.6837, 0.759, 0.7436], ["O", 0.188, 0.6435, 0.702], ["O", 0.0867, 0.6578, 0.7748], ["Ta", 0.9709, 0.1351, 0.7029], ["Si", 0.5825, 0.5382, 0.5655], ["Si", 0.9103, 0.5638, 0.5484], ["O", 0.3584, 0.0631, 0.6891], ["O", 0.0628, 0.088, 0.5066], ["O", 0.0043, 0.2435, 0.7423], ["O", 0.906, 0.6146, 0.807], ["O", 0.5149, 0.8077, 0.5628], ["O", 0.3651, 0.2805, 0.7941], ["Si", 0.7056, 0.0781, 0.716], ["O", 0.8578, 0.3852, 0.7704], ["Si", 0.2531, 0.7192, 0.6212], ["Ta", 0.0714, 0.8354, 0.8946], ["O", 0.0479, 0.291, 0.5343], ["Si", 0.4658, 0.5974, 0.6496], ["O", 0.7558, 0.2197, 0.8292], ["O", 0.944, 0.9936, 0.7247], ["Si", 0.2707, 0.4255, 0.9087], ["Ta", 0.8839, 0.4086, 0.9286], ["Si", 0.8696, 0.1726, 0.6113], ["Si", 0.1652, 0.778, 0.6985], ["Si", 0.211, 0.9171, 0.7693], ["O", 0.8781, 0.6088, 0.8926], ["Si", 0.4578, 0.2433, 0.827], ["O", 0.5147, 0.5354, 0.5233], ["O", 0.0754, 0.4377, 0.5954], ["O", 0.6639, 0.6431, 0.5657], ["O", 0.2896, 0.6148, 0.7805], ["O", 0.5061, 0.3004, 0.6429], ["O", 0.3048, 0.0082, 0.5637], ["Si", 0.3267, 0.8385, 0.8511], ["Ta", 0.5458, 0.768, 0.725], ["Si", 0.0446, 0.1608, 0.5465], ["O", 0.0103, 0.5363, 0.6612], ["Ta", 0.3819, 0.8782, 0.5484], ["O", 0.6214, 0.1244, 0.4963], ["Si", 0.5225, 0.3757, 0.6852], ["O", 0.9185, 0.8796, 0.9024], ["O", 0.5271, 0.9956, 0.6418], ["O", 0.2275, 0.5083, 0.9436], ["O", 0.6772, 0.7069, 0.8969], ["O", 0.282, 0.3067, 0.9297], ["Si", 0.4852, 0.4695, 0.8609], ["O", 0.7218, 0.5288, 0.7503], ["O", 0.2842, 0.8872, 0.8083], ["O", 0.6433, 0.422, 0.5735], ["O", 0.2019, 0.8085, 0.6524], ["O", 0.0586, 0.3775, 0.8067], ["O", 0.6232, 0.6756, 0.9768], ["O", 0.2239, 0.8359, 0.8815], ["O", 0.2357, 0.1005, 0.9705], ["O", 0.0406, 0.8101, 0.7059], ["O", 0.0169, 0.5021, 0.5225], ["O", 0.7548, 0.4944, 0.9433], ["O", 0.9796, 0.5245, 0.9544], ["Si", 0.1323, 0.081, 0.9383], ["O", 0.7616, 0.4134, 0.8694], ["O", 0.2646, 0.4269, 0.7447], ["O", 0.3766, 0.7182, 0.8429], ["Si", 0.6397, 0.7605, 0.9387], ["O", 0.2008, 0.4061, 0.8672], ["O", 0.4042, 0.366, 0.5739], ["Si", 0.4849, 0.0258, 0.6886], ["O", 0.4626, 0.2092, 0.9512], ["O", 0.3798, 0.3677, 0.4888], ["Si", 0.9381, 0.5089, 0.7011], ["O", 0.9624, 0.6196, 0.5887], ["O", 0.2632, 0.231, 0.7238], ["O", 0.3361, 0.8319, 0.4987], ["O", 0.347, 0.8473, 0.9963], ["O", 0.1989, 0.1175, 0.8971], ["Si", 0.9829, 0.3599, 0.7664], ["O", 0.6831, 0.298, 0.758], ["O", 0.6459, 0.025, 0.5729], ["O", 0.4577, 0.5328, 0.8181], ["O", 0.1424, 0.1414, 0.5799], ["O", 0.5849, 0.0143, 0.9058], ["Si", 0.3266, 0.3477, 0.5348], ["O", 0.7114, 0.6323, 0.8201]]}, "structure_after_r2scan": {"lattice_angstrom": [[12.272, 0.0, 0.0], [0.0, 12.272, 0.0], [0.0, 0.0, 32.542]], "sites_fractional": [["Ga", 0.991, 0.9834, 0.4733], ["Ga", 0.2888, 0.2759, 0.452], ["Ga", 0.0514, 0.5582, 0.467], ["Ga", 0.2425, 0.7403, 0.4637], ["Ga", 0.5344, 0.0109, 0.4662], ["Ga", 0.7267, 0.2285, 0.4762], ["Ga", 0.486, 0.4813, 0.4731], ["Ga", 0.8295, 0.7681, 0.4953], ["Sb", 0.1233, 0.3825, 0.424], ["Sb", 0.3892, 0.1155, 0.4201], ["Sb", 0.1265, 0.8817, 0.4225], ["Sb", 0.384, 0.6218, 0.4235], ["Sb", 0.629, 0.3738, 0.4273], ["Sb", 0.8686, 0.1198, 0.4287], ["Sb", 0.6443, 0.8598, 0.4285], ["Sb", 0.8814, 0.6402, 0.4272], ["Ga", 0.9939, 0.2454, 0.3792], ["Ga", 0.2493, 0.9986, 0.3751], ["Ga", 0.0029, 0.754, 0.3764], ["Ga", 0.2543, 0.5026, 0.3762], ["Ga", 0.5074, 0.2563, 0.3759], ["Ga", 0.7457, 0.9972, 0.3784], ["Ga", 0.5074, 0.7569, 0.3782], ["Ga", 0.7573, 0.5058, 0.3797], ["Sb", 0.125, 0.125, 0.33], ["Sb", 0.375, 0.375, 0.33], ["Sb", 0.125, 0.625, 0.33], ["Sb", 0.375, 0.875, 0.33], ["Sb", 0.625, 0.125, 0.33], ["Sb", 0.875, 0.375, 0.33], ["Sb", 0.625, 0.625, 0.33], ["Sb", 0.875, 0.875, 0.33], ["Ga", 0.0, 0.0, 0.2828], ["Ga", 0.25, 0.25, 0.2828], ["Ga", 0.0, 0.5, 0.2828], ["Ga", 0.25, 0.75, 0.2828], ["Ga", 0.5, 0.0, 0.2828], ["Ga", 0.75, 0.25, 0.2828], ["Ga", 0.5, 0.5, 0.2828], ["Ga", 0.75, 0.75, 0.2828], ["Sb", 0.125, 0.375, 0.2357], ["Sb", 0.375, 0.125, 0.2357], ["Sb", 0.125, 0.875, 0.2357], ["Sb", 0.375, 0.625, 0.2357], ["Sb", 0.625, 0.375, 0.2357], ["Sb", 0.875, 0.125, 0.2357], ["Sb", 0.625, 0.875, 0.2357], ["Sb", 0.875, 0.625, 0.2357], ["Ga", 0.0, 0.25, 0.1886], ["Ga", 0.25, 0.0, 0.1886], ["Ga", 0.0, 0.75, 0.1886], ["Ga", 0.25, 0.5, 0.1886], ["Ga", 0.5, 0.25, 0.1886], ["Ga", 0.75, 0.0, 0.1886], ["Ga", 0.5, 0.75, 0.1886], ["Ga", 0.75, 0.5, 0.1886], ["Sb", 0.125, 0.125, 0.1414], ["Sb", 0.375, 0.375, 0.1414], ["Sb", 0.125, 0.625, 0.1414], ["Sb", 0.375, 0.875, 0.1414], ["Sb", 0.625, 0.125, 0.1414], ["Sb", 0.875, 0.375, 0.1414], ["Sb", 0.625, 0.625, 0.1414], ["Sb", 0.875, 0.875, 0.1414], ["Ga", 0.0071, 0.9931, 0.0943], ["Ga", 0.2546, 0.2473, 0.0926], ["Ga", 0.9998, 0.4977, 0.0925], ["Ga", 0.239, 0.7539, 0.0907], ["Ga", 0.5044, 0.9963, 0.098], ["Ga", 0.7428, 0.2631, 0.0937], ["Ga", 0.5008, 0.4912, 0.0918], ["Ga", 0.7494, 0.7479, 0.0966], ["Sb", 0.1195, 0.3607, 0.0432], ["Sb", 0.3906, 0.1156, 0.0496], ["Sb", 0.1271, 0.8867, 0.0394], ["Sb", 0.3649, 0.6129, 0.0464], ["Sb", 0.6268, 0.3804, 0.0376], ["Sb", 0.8774, 0.1316, 0.0555], ["Sb", 0.6244, 0.874, 0.0505], ["Sb", 0.8643, 0.6267, 0.0478], ["Ga", 0.9875, 0.2309, 0.9984], ["Ga", 0.3162, 0.9795, 0.993], ["Ga", 0.9447, 0.7983, 0.0065], ["Ga", 0.2342, 0.4946, 0.998], ["Ga", 0.5382, 0.2036, 0.9997], ["Ga", 0.7513, 0.013, 0.0114], ["Ga", 0.4755, 0.7643, 0.009], ["Ga", 0.7146, 0.5537, 0.993], ["Ta", 0.6816, 0.9644, 0.6274], ["O", 0.8117, 0.1465, 0.7033], ["Si", 0.0929, 0.3946, 0.5462], ["Si", 0.2492, 0.0974, 0.7128], ["O", 0.7863, 0.0394, 0.9196], ["Si", 0.0793, 0.4267, 0.8528], ["O", 0.3992, 0.1676, 0.8653], ["O", 0.5767, 0.1081, 0.7055], ["O", 0.4837, 0.7074, 0.7698], ["O", 0.8517, 0.2579, 0.9066], ["O", 0.5476, 0.6781, 0.6777], ["Si", 0.405, 0.6385, 0.8011], ["Si", 0.7605, 0.3563, 0.5668], ["Ta", 0.7289, 0.5709, 0.8717], ["O", 0.0885, 0.5582, 0.8476], ["O", 0.9923, 0.3977, 0.8867], ["O", 0.7108, 0.9615, 0.6874], ["O", 0.0847, 0.8977, 0.7747], ["O", 0.5104, 0.3418, 0.8472], ["O", 0.452, 0.3233, 0.7244], ["O", 0.2418, 0.8305, 0.7261], ["O", 0.6956, 0.8222, 0.6072], ["Si", 0.7464, 0.3948, 0.7342], ["O", 0.803, 0.058, 0.6245], ["Si", 0.753, 0.2718, 0.8748], ["O", 0.4554, 0.4862, 0.6774], ["Si", 0.8297, 0.9208, 0.9349], ["O", 0.1813, 0.5993, 0.6128], ["O", 0.3447, 0.1783, 0.6103], ["O", 0.2199, 0.4097, 0.5346], ["O", 0.8909, 0.7942, 0.7651], ["Si", 0.9817, 0.869, 0.744], ["O", 0.1277, 0.0863, 0.6929], ["O", 0.2995, 0.7696, 0.5804], ["O", 0.7928, 0.2695, 0.6031], ["O", 0.0654, 0.7041, 0.9232], ["O", 0.3818, 0.4747, 0.8901], ["O", 0.2493, 0.0306, 0.7557], ["O", 0.2993, 0.2058, 0.5331], ["O", 0.717, 0.8573, 0.9455], ["O", 0.3838, 0.9962, 0.9351], ["O", 0.897, 0.6125, 0.7196], ["Ta", 0.1823, 0.5517, 0.7471], ["O", 0.8627, 0.6375, 0.5207], ["O", 0.7621, 0.2957, 0.5235], ["Ta", 0.3404, 0.1605, 0.919], ["Si", 0.4504, 0.2566, 0.6021], ["Si", 0.3378, 0.3095, 0.748], ["O", 0.5828, 0.5228, 0.88], ["Si", 0.5718, 0.0871, 0.5432], ["O", 0.5044, 0.5618, 0.6055], ["O", 0.1527, 0.6451, 0.4888], ["O", 0.3588, 0.6661, 0.6478], ["Si", 0.6663, 0.0948, 0.9248], ["O", 0.6461, 0.3917, 0.6963], ["Si", 0.9509, 0.6349, 0.933], ["O", 0.0276, 0.7654, 0.8422], ["O", 0.1014, 0.9517, 0.9304], ["O", 0.8725, 0.9342, 0.9835], ["O", 0.5275, 0.1892, 0.5698], ["O", 0.8878, 0.7204, 0.962], ["O", 0.7099, 0.0778, 0.7663], ["O", 0.8956, 0.3361, 0.9788], ["O", 0.4262, 0.8997, 0.8657], ["O", 0.5518, 0.168, 0.8057], ["O", 0.7085, 0.8134, 0.5236], ["O", 0.4988, 0.9051, 0.7149], ["O", 0.6546, 0.2099, 0.9008], ["O", 0.5161, 0.8172, 0.9332], ["O", 0.9332, 0.1328, 0.5694], ["Ta", 0.8045, 0.6501, 0.7665], ["Si", 0.026, 0.648, 0.8203], ["O", 0.9277, 0.8733, 0.4995], ["O", 0.4829, 0.9992, 0.5232], ["O", 0.8461, 0.4097, 0.6965], ["Si", 0.0645, 0.5393, 0.6157], ["Si", 0.4769, 0.93, 0.9102], ["O", 0.8483, 0.4546, 0.5679], ["O", 0.0362, 0.4527, 0.7347], ["O", 0.9608, 0.1823, 0.6482], ["O", 0.0295, 0.1472, 0.9557], ["Si", 0.6763, 0.1914, 0.7902], ["O", 0.6551, 0.1046, 0.9763], ["Si", 0.6487, 0.7679, 0.5633], ["Si", 0.2735, 0.1242, 0.5733], ["O", 0.6933, 0.7551, 0.7422], ["O", 0.1783, 0.6361, 0.7001], ["O", 0.0962, 0.6476, 0.7775], ["Ta", 0.9725, 0.1288, 0.7031], ["Si", 0.5825, 0.5329, 0.5668], ["Si", 0.9177, 0.5541, 0.55], ["O", 0.3604, 0.0563, 0.6883], ["O", 0.0675, 0.0722, 0.5083], ["O", 0.0068, 0.2368, 0.7426], ["O", 0.9119, 0.5996, 0.805], ["O", 0.5188, 0.8029, 0.5619], ["O", 0.3618, 0.2695, 0.7945], ["Si", 0.7062, 0.0735, 0.7162], ["O", 0.8577, 0.3745, 0.7703], ["Si", 0.2564, 0.7055, 0.6205], ["Ta", 0.0691, 0.8316, 0.8936], ["O", 0.0516, 0.2774, 0.5322], ["Si", 0.4683, 0.5948, 0.6507], ["O", 0.7535, 0.2132, 0.8302], ["O", 0.9436, 0.9882, 0.726], ["Si", 0.2724, 0.4212, 0.9085], ["Ta", 0.8811, 0.4051, 0.9289], ["Si", 0.8715, 0.1653, 0.6114], ["Si", 0.1585, 0.7702, 0.695], ["Si", 0.214, 0.9076, 0.7659], ["O", 0.88, 0.6037, 0.8917], ["Si", 0.4549, 0.2347, 0.8274], ["O", 0.5156, 0.5281, 0.5245], ["O", 0.0788, 0.4194, 0.5946], ["O", 0.6643, 0.6372, 0.567], ["O", 0.302, 0.6161, 0.7719], ["O", 0.5044, 0.2956, 0.6444], ["O", 0.3077, 0.9985, 0.5669], ["Si", 0.3255, 0.8292, 0.8482], ["Ta", 0.5547, 0.7649, 0.7248], ["Si", 0.0483, 0.1491, 0.5467], ["O", 0.0139, 0.5199, 0.6604], ["Ta", 0.383, 0.8697, 0.5486], ["O", 0.6218, 0.1228, 0.4977], ["Si", 0.5212, 0.3718, 0.6862], ["O", 0.9166, 0.8749, 0.9023], ["O", 0.5297, 0.9904, 0.6415], ["O", 0.2261, 0.5024, 0.9433], ["O", 0.6795, 0.6996, 0.8979], ["O", 0.2957, 0.3054, 0.9304], ["Si", 0.4818, 0.4659, 0.8586], ["O", 0.7253, 0.5221, 0.7512], ["O", 0.2893, 0.8708, 0.8034], ["O", 0.6451, 0.4182, 0.5761], ["O", 0.1886, 0.7931, 0.6477], ["O", 0.0561, 0.3701, 0.8077], ["O", 0.6185, 0.6741, 0.977], ["O", 0.2207, 0.8312, 0.8777], ["O", 0.2352, 0.0962, 0.9696], ["O", 0.0358, 0.8049, 0.7046], ["O", 0.0174, 0.4881, 0.5222], ["O", 0.7532, 0.4946, 0.9427], ["O", 0.9791, 0.5208, 0.9542], ["Si", 0.1299, 0.0802, 0.9379], ["O", 0.7604, 0.4072, 0.8705], ["O", 0.2604, 0.4178, 0.7473], ["O", 0.3724, 0.7065, 0.8413], ["Si", 0.6353, 0.7572, 0.9382], ["O", 0.1987, 0.3928, 0.8685], ["O", 0.4042, 0.3589, 0.5743], ["Si", 0.4872, 0.0201, 0.6881], ["O", 0.4626, 0.1938, 0.9522], ["O", 0.3835, 0.3587, 0.4889], ["Si", 0.9396, 0.5001, 0.7004], ["O", 0.9803, 0.6099, 0.5883], ["O", 0.2651, 0.2237, 0.7229], ["O", 0.3349, 0.8274, 0.4989], ["O", 0.3539, 0.8382, 0.9955], ["O", 0.1933, 0.1241, 0.8973], ["Si", 0.9837, 0.3533, 0.7665], ["O", 0.6815, 0.2926, 0.7589], ["O", 0.6494, 0.0206, 0.5733], ["O", 0.4567, 0.5251, 0.8147], ["O", 0.1448, 0.1335, 0.581], ["O", 0.5792, 0.0108, 0.9049], ["Si", 0.3294, 0.3368, 0.5345], ["O", 0.7181, 0.6315, 0.8201]]}, "definitions": "The barrier for holes is the channel's valence edge less the insulator's, and that for electrons is the insulator's conduction edge less the channel's. By our own rule, the glass's valence edge passes over one filled level for every 20 anions, which in oxides usually puts it 0.2 to 0.7 eV under the highest, and with nitrogen can put it further. Its conduction edge passes over up to as many empty levels that are spread over fewer than ten atoms.", "run_times": ["r²SCAN and HSE06 on the channel's crystal in our DFT code (8 atoms): 64 s on 16 vCPUs (AMD EPYC).", "melt, quench and vibrations of the glass with PET-MAD, 6 runs (124 atoms): 1,035 to 2,204 s each on 4 vCPUs (AMD EPYC, Intel Xeon).", "r²SCAN relaxation of the glass in our DFT code, 6 runs (124 atoms): 179 to 843 s each on 16 vCPUs (AMD EPYC).", "levels of the glass in our DFT code, once with HSE06 and twice with dielectric-dependent PBE0, 6 runs (124 atoms): 319 to 1,192 s each on 16 vCPUs (AMD EPYC, Intel Xeon).", "melt and quench of the insulator on the channel with PET-MAD, 10 runs (255 atoms): 961 to 4,937 s each on 16 vCPUs (AMD EPYC, Intel Xeon).", "r²SCAN relaxation of the stack in our DFT code, 10 runs (255 atoms): 377 to 817 s each on 16 vCPUs (AMD EPYC, Intel Xeon)."]}